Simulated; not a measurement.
{"formula": "HfZrCCl2", "space_group": "P3m1", "property": "band gap", "method": {"name": "HSE06, without phonons or spin–orbit coupling, but for the values that name the coupling", "program": "dft", "known_error": "In our tests HSE06 closed several narrow gaps, of up to 0.3 eV, and an optical one of 0.75 eV. A zero can also be false where the real crystal has a lower symmetry."}, "notes": ["The calculation keeps the crystal's symmetry, so it could miss a gap that needs orbitals or charges to order, or atoms to pair."], "values": {"band_gap_eV": 0.0, "band_gap_with_spin_orbit_eV": 0.0}, "structure": {"cell": {"a": 3.404, "c": 8.972}, "sites": [["Hf", "1a", 0, 0, 0], ["Zr", "1b", "1/3", "2/3", 0.263], ["C", "1c", "2/3", "1/3", 0.1254], ["Cl", "1a", 0, 0, 0.4631], ["Cl", "1b", "1/3", "2/3", 0.8029]], "relaxed_in": "r²SCAN+rVV10", "starting_structure": "a calculated one from the Open Quantum Materials Database"}, "ground_state": {"method": "r²SCAN+rVV10", "program": "dft", "energy_above_hull_meV_per_atom": 0, "band_gap_eV": 0.0, "band_gap_with_spin_orbit_eV": 0.0, "magnetic_order": "none"}, "notes_on_the_results": {"notes": ["When HSE06 is made self-consistent with spin–orbit coupling, any gap is still under 0.05 eV."]}, "run_times": {"this_property": ["HSE06 single point with band energies (5 atoms, 192 k-points, bands at 8 k-points): 36 s on 16 vCPUs (Intel Xeon).", "HSE06+SOC single point with band energies (5 atoms, 192 k-points, bands at 3 k-points): 2.7 min on 16 vCPUs (Intel Xeon).", "Together these used 53 vCPU-minutes."]}}